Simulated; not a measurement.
{"fragment": "Ru(C2H5)(CO)2", "formula": "RuC4H5O2", "face": "Ru(10-11)", "about": "Part of a network of reactions for the thermal atomic layer deposition of Ru on itself. The slab was cut from the crystal at rev-vdW-DF2's lattice (a = 2.711, c = 4.276 Å), and is 6.5 Å thick, with its lowest 50% of atoms held. In rev-vdW-DF2 its surface energy is 10% above that of the lowest face that was tried, (0001). In rev-vdW-DF2's tests of this slab with Cl, CO and an adatom, a finer k-mesh than the energies' moved an energy of adsorption by up to 0.02 eV (1.0%), a wider cell (where the site was the same) by 0.008 eV (0.4%), and more held layers by 0.09 eV (4.8%), where the percentages are of those energies' mean size.", "method": "Plane-wave PAW DFT. rev-vdW-DF2 made the structures and vibrations, from starts that learned potentials proposed, and r²SCAN+rVV10, optB88-vdW and RPBE are single points on those structures. optB88-vdW is close kin to rev-vdW-DF2, so their agreement shows little, and RPBE has no dispersion, so it binds large fragments too weakly. A star marks what is adsorbed. Each fragment is alone in its cell on a clean face, where a film that grows is crowded and rough. Energies are electronic, with no zero-point energy unless they say so. The slab is Ru56, with its lowest 28 atoms held, in a cell of 0.93 nm² by 25 Å, with a dipole correction. Its k-mesh is 2×2 shifted for structures and 3×3 for energies, which are extrapolated from a Gaussian smearing of 0.2 eV. Each energy had a search for lower electronic states. rev-vdW-DF2's also tested for a magnet, and the other methods have spin only where it found one. Free molecules and solids were relaxed in rev-vdW-DF2 too, in cells and meshes of their own, and each method has one cutoff for them and the slab. Atoms count as bonded within 1.22 times the sum of their covalent radii plus 0.1 Å, and hollows of different stacking aren't told apart. Wavenumbers are with the slab held still, so by the reduced mass the stretch of a bond to one of its atoms is too low, by up to about half where that atom is much the lighter.", "search": "The learned potential PET-MAD relaxed 112 starts, which were made by docking it at random sites. It then tried 96 changes to the lowest. Another learned potential relaxed 144 more starts. DFT relaxed 6 of the proposed structures. Its state came from none of those searches' starts, but from a second search or a saddle's descent.", "known_errors": ["Against 9 binding energies of H, O and small molecules on Ru, Rh and Ir, derived from measurements, the mean absolute error was 0.33 eV (29% of the mean size) in rev-vdW-DF2, 0.49 (43%) in r²SCAN+rVV10, 0.33 (29%) in optB88-vdW and 0.29 (25%) in RPBE. In rev-vdW-DF2, all of them were too strong. RPBE's error is mostly that of NH₃ and two alkanes, which it binds too weakly or not at all. In rev-vdW-DF2, 7 differences between them of over 0.2 eV (0.61 on average) were 25% off, and 100% had the right sign. So rev-vdW-DF2 missed our pass mark (0.2 eV and 25%, with differences under 50% off and 85% right in sign). Trends between faces are barely tested. No measured case had a halogen, a precursor or a large ligand, or was on Mo or a compound.", "In all 26 whole reactions that were checked against tabulated enthalpies (of metal halides, carbonyls and RuO₄), all four methods put the way from the gaseous precursor to the film too far uphill, by a mean 1.6 to 1.9 eV a molecule (47% to 57% of the mean size). Their spread doesn't show this error, and how it's shared among the steps is unknown.", "A random 75 early fragments were searched again, about three times as hard and from another seed. In rev-vdW-DF2 that found a state over 0.1 eV lower (3% of a mean formation energy) in 6 of them, by at most 0.8 eV. The larger ones among them had had about 50 to 65 starts on PET-MAD, where later ones have 112."], "first_starts_that_became_something_else_on_PET-MAD": {"Ru(C2H5)(CO)* + CO*": 13, "Ru(CO)2* + C2H5*": 1, "Ru(C2H5)* + 2 CO*": 1}, "formation_energy_eV": {"reaction": "Ru(solid) + 4 CH4(g) + 2 H2O(g) → Ru(C2H5)(CO)2* + 7.5 H2(g)", "rev-vdW-DF2": 2.82, "r²SCAN+rVV10": 2.99, "optB88-vdW": 2.77, "RPBE": 4.57, "range": "1.80 eV, 55% of their mean size (0.22 eV without RPBE)", "signs": "agree"}, "in_rev-vdW-DF2": {"bonded": "Ru to 4 Ru; C to 3 Ru (×2); O to 1 Ru", "bonds_to_the_slab_Å": {"Ru1–Ru(s)": [2.55, 2.66, 2.66, 2.77], "C9–Ru(s)": [1.96, 2.08, 2.48], "C11–Ru(s)": [2.09, 2.26, 2.51], "O12–Ru(s)": [2.2]}, "own_bonds_Å": {"Ru1–C2": 2.09, "Ru1–C5": 2.49, "C2–C5": 1.5, "C5–H6": 1.15, "Ru1–C9": 2.51, "Ru1–O10": 2.29, "C9–O10": 1.23, "Ru1–C11": 1.94, "C11–O12": 1.25}, "bader_charge_e": -0.79, "bader_charges_e": {"Ru1": 0.48, "C2": -0.14, "C5": -0.03, "C9": 0.47, "O10": -1.09, "C11": 0.43, "O12": -1.07}, "work_function_eV": {"clean": 5.2, "with_it": 4.74}, "d_band_centre_of_the_bonded_atoms_when_clean_eV": -1.38, "largest_move_of_a_slab_atom_Å": 0.15, "wavenumbers_cm-1": "58 86 98 101 139 160 174 207 210 245 281 289 305 333 390 415 430 493 553 737 855 896 1012 1053 1127 1356 1381 1419 1445 1450 1508 2446 2971 3014 3046 3091", "poses_and_their_eV_above_it_on_the_structures_mesh": [["Ru to 4 Ru; C to 3 Ru (×2); O to 1 Ru", 0.0], ["Ru to 4 Ru; C to 3 Ru (×2); O to 1 Ru (×2)", 0.3], ["Ru to 4 Ru; C to 1 Ru; H to 1 Ru; C to 2 Ru; O to 1 Ru", 0.32], ["Ru to 4 Ru; C to 1 Ru; H to 1 Ru; C to 2 Ru; O to 1 Ru", 0.37]], "structure_Å": "Ru1 0.00 0.00 1.74; C2 0.40 0.30 3.77; H3 -0.47 0.81 4.21; H4 1.34 0.81 3.98; C5 0.41 -1.20 3.88; H6 0.15 -1.71 2.88; H7 1.40 -1.60 4.12; H8 -0.37 -1.59 4.55; C9 -2.45 -0.37 1.36; O10 -2.14 -0.15 2.53; C11 1.91 0.21 1.50; O12 2.98 0.10 2.13; Ru(s) 1.31 1.28 -0.19; Ru(s) 1.26 -1.48 -0.24; Ru(s) -1.31 1.39 0.05; Ru(s) -1.35 -1.57 0.07; Ru(s) -3.54 -0.09 -0.25; Ru(s) 3.61 -0.12 0.04"}, "doubts": ["Some of these results are doubtful; see the notes after them."], "notes_on_the_results": {"doubts": ["In DFT 2 of its 6 starts didn't stay whole, and the lowest of those became Ru(C2H5)(CO)* + CO*, so this minimum may be a high and short-lived one, whose energy is no guide to how strongly the face binds it."]}, "run_times": ["a search for a fragment's poses with the learned potential PET-MAD (68 atoms): 513 s on 16 vCPUs (AMD EPYC).", "relaxations with a learned potential, and not DFT (68 atoms): 39 s on one shared H100.", "rev-vdW-DF2 relaxation of a slab, 7 runs (56 to 68 atoms): 27 to 555 s each on 16 vCPUs (AMD EPYC, Intel Xeon).", "rev-vdW-DF2 single point on a slab, with a search for lower electronic states, 3 runs (56 to 68 atoms): 19 to 386 s each on 16 vCPUs (AMD EPYC).", "r²SCAN+rVV10 single point on a slab, with a search for lower electronic states, 2 runs (56 to 68 atoms): 107 to 318 s each on 16 vCPUs (AMD EPYC, Intel Xeon).", "optB88-vdW single point on a slab, with a search for lower electronic states, 2 runs (56 to 68 atoms): 64 to 68 s each on 16 vCPUs (AMD EPYC, Intel Xeon).", "RPBE single point on a slab, with a search for lower electronic states, 2 runs (56 to 68 atoms): 29 to 42 s each on 16 vCPUs (AMD EPYC).", "rev-vdW-DF2 force constants of an adsorbate by finite differences in the DFT code, 2 runs (68 atoms): 850 to 1,387 s each on 16 vCPUs (Intel Xeon)."]}